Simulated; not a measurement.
{"formula": "Mg3ZrAg2", "space_group": "P4/mmm", "property": "a calculation that gave no result", "of": {"calculation": "magnetocrystalline anisotropy", "settings": {"functional": "r2SCAN", "self-consistent": false}}, "method": {"name": "magnetocrystalline anisotropy, for the crystal as relaxed in r²SCAN", "program": "dft"}, "notes": ["The remaining notes are on the crystal's structure and ground state.", "r²SCAN can give a metal moments that are too large, or that the real one lacks, and can choose the wrong order."], "caution": "The crystal's structure or ground state is in some doubt; see the notes after the results.", "structure": {"cell": {"a": 3.195, "c": 11.488}, "sites": [["Mg", "1a", 0, 0, 0], ["Mg", "2g", 0, 0, 0.3037], ["Zr", "1d", 0.5, 0.5, 0.5], ["Ag", "2h", 0.5, 0.5, 0.1529]], "relaxed_in": "r²SCAN", "starting_structure": "a calculated one from the Alexandria database"}, "ground_state": {"method": "r²SCAN", "program": "dft", "energy_above_hull_meV_per_atom": 35, "magnetic_order": "antiferromagnetic", "kind_of_order_is_decided_in_this_method": false}, "notes_on_the_results": {"notes": ["The anisotropy is not settled, since the spins' response to spin–orbit coupling could not be solved.", "The remaining notes are on the crystal's structure and ground state.", "The magnetic order is undecided, since the lowest states are too close to rank with confidence.", "In its magnetic order, a distortion strains the crystal by up to 0.5% and shifts atoms by up to 0.03 Å, which is averaged out in the structure that is given."]}, "run_times": {"this_calculation": ["r²SCAN single point with force-theorem magnetic anisotropy, stopped by an error, 2 runs (24 atoms, 108 k-points, spin-polarised): 99 s to 4.3 min each on 16 vCPUs (AMD EPYC)."]}}